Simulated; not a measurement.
{"formula": "Ti4TaC4", "space_group": "I4/m", "property": "optical response and colour of a metal", "method": {"name": "r²SCAN", "program": "dft", "known_error": "In our tests on 21 metals, its reflectance near 633 nm missed the measured one by 4 percentage points in the median, but by 19 to 28 in copper, TiN and AuAl₂, and in an earlier test by 38 in VN."}, "notes": ["The spectrum is that of independent particles, without local fields or spin–orbit coupling. The free electrons' damping isn't calculated, but taken as 0.1 eV. The transitions between bands are smeared by 0.1 eV, and their lifetimes, which would smooth peaks and dips, are left out.", "A reflectance is a flat surface's at normal incidence, and the colour is that of its mirror reflection in daylight. They and ε are means over polarisations. The film is free-standing and has that mean ε, and the sunlight is AM1.5G. The sphere is far smaller than the wavelength, and a value for a range is a mean over photon energy.", "The lowest plasmon is taken as the first energy at which ε₁ rises through zero with an ε₂ under 2, or under 5 if that zero is sharp. The strongest peak of energy loss can lie far higher. Over 8 eV ε₁ often grazes zero, so the plasmon can be many eV wide, and another zero could have counted. Its energy hasn't been tested against measurement."], "structure": {"cell": {"a": 6.916, "c": 4.305}, "sites": [["Ti", "8h", 0.1852, 0.3892, 0], ["Ta", "2a", 0, 0, 0], ["C", "8h", 0.0985, 0.7017, 0]], "relaxed_in": "r²SCAN", "starting_structure": "a calculated one from the Alexandria database"}, "values": {"unscreened_plasma_energy_of_free_electrons_eV": 3.72, "least_unscreened_plasma_energy_over_polarisations_eV": 3.28, "polarisation_of_plasmon_and_onset": "across c", "lowest_plasmon_eV": 21.94, "interband_onset_eV": null, "reflectance_percent": {"450 nm": 43, "550 nm": 50, "633 nm": 54, "650 nm": 54}, "permittivity_at_633_nm": {"ε1": 2.6, "ε2": 23}, "interband_ε2": {"0.5 eV": 34, "0.75 eV": 20, "1 eV": 19, "1.25 eV": 22, "1.5 eV": 27, "2 eV": 23, "3 eV": 13, "5 eV": 11}, "colour_CIELAB": {"L*": 77, "a*": 2, "b*": 8, "C*": 8}, "sunlight_absorbed_by_an_opaque_piece_percent": 48, "daylight_through_a_10_nm_film_percent": 26, "width_of_hyperbolic_range_eV": 0.0, "absorption_of_a_small_sphere_in_water_um2_per_um3": {"400 to 700 nm": 15, "700 to 1350 nm": 4.6}, "mean_interband_ε2_from_800_to_2500_nm": 23}, "ground_state": {"method": "r²SCAN", "program": "dft", "energy_above_hull_meV_per_atom": 55, "magnetic_order": "none"}, "notes_on_the_results": {"notes": ["The free electrons' plasma energy is 3.72 eV (3.9 across c and 3.3 along c). The plasmon is given for light polarised across c, where the crystal conducts best. That polarisation's ε₁ first rises through zero at 0.87 eV, but with an ε₂ of 24 that is too damped to count as a plasmon. The lowest zero that is sharp, or has little loss, is the plasmon at 21.94 eV.", "Up to 8 eV, the mean ε₂ of the transitions between bands has a local peak of 29 at 1.6 eV. For light polarised across c, the ε₂ of the transitions between bands is already over 1 at 0.3 eV, the lowest energy that is looked at, so no onset is given. A clear window, in which it stays under 1 just above the plasmon, is looked for only where the plasmon lies under 5 eV.", "At 633 nm, by axis, ε is 4.3 + 21i across c and −0.81 + 27i along c. Depending on the polarisation, it reflects 52% across c and 59% along c, a contrast of 7 points.", "The absorption of a small sphere of it in water has no strong, clear peak between 0.5 and 5 eV, but rises to 41 μm² per μm³ by 5 eV. The sphere's plasmon needs ε₁ near −3.5 and a small ε₂.", "From 5.18 eV to 5.96 eV, ε₁ is negative for one polarisation and positive for another, and that is the widest of several such stretches. But to count as hyperbolic it has to be larger in size than ε₂ in both, and no such range is 0.05 eV wide. Within that stretch it comes nearest at 5.52 eV, where ε is 1.4 + 9.7i across c and −1.8 + 10i along c."]}, "run_times": {"this_property": ["r²SCAN single point with independent-particle optics (9 atoms, 640 k-points, 60 empty bands): 10 min on 4 vCPUs (AMD EPYC)."]}}